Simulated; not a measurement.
{"formula": "BaSn2IF5", "space_group": "Pmma", "property": "band gap under pressure", "method": {"name": "r²SCAN, from cells of slightly less and more volume with the shape and atoms relaxed, at 0 K", "program": "dft", "known_error": "In our tests of r²SCAN on nine mostly stiff crystals without moments, the gap's dE/d ln V was on average 1.0 eV from the measured one and its dE/dP 7 meV per GPa, though a soft crystal's error per GPa can be many times that."}, "notes": ["The slopes leave out spin–orbit coupling, which can change them.", "The remaining notes are on the crystal's structure and ground state.", "The gap of a halide in r²SCAN is typically 25 to 35% too narrow, by our tests.", "With spin–orbit coupling a gap in r²SCAN is usually too narrow, so it needn't be nearer the real one than the gap without."], "caution": "Some of these results are doubtful; see the notes after them.", "structure": {"cell": {"a": 9.259, "b": 4.251, "c": 9.384}, "sites": [["Ba", "2e", 0.25, 0, 0.0307], ["Sn", "4j", 0.0386, 0.5, 0.7084], ["I", "2e", 0.25, 0, 0.4233], ["F", "2f", 0.25, 0.5, 0.8372], ["F", "4i", 0.0597, 0, 0.8096], ["F", "4j", 0.0975, 0.5, 0.1159]], "relaxed_in": "r²SCAN", "starting_structure": "a calculated one from the Open Quantum Materials Database"}, "values": {"gap_slope_with_pressure_meV_per_GPa": null, "gap_slope_with_log_volume_eV": 2.53, "least_direct_gap_slope_with_log_volume_eV": 2.53, "hydrostatic_bulk_modulus_GPa": null}, "ground_state": {"method": "r²SCAN", "program": "dft", "energy_above_hull_meV_per_atom": 0, "band_gap_eV": 2.94, "band_gap_with_spin_orbit_eV": 2.77, "magnetic_order": "none"}, "notes_on_the_results": {"notes": ["With 2% less and more volume (steps of 0.02 in ln V), and the shape and atoms relaxed, the pressure changes by +0.64 and −0.53 GPa, which is a bulk modulus of 29.2 GPa. Each 1% of volume changes a by 0.27%, b by 0.12% and c by 0.61%. Since layers, chains and molecules are too easily squeezed without dispersion forces, that modulus can't be trusted, and nor can a slope per GPa, so neither counts as a result.", "The r²SCAN gap changes by −47 meV when squeezed and by +54 meV when stretched, so dE/d ln V is 2.53 eV and dE/dP is −86.6 meV per GPa.", "The gap stays direct, so the least direct gap has nearly the same slope.", "Its elastic constants didn't settle whether the structure is mechanically stable, and these results are for it with its symmetry kept."]}, "run_times": {"this_property": ["r²SCAN relaxation in a fixed cell, 8 runs (18 atoms, 108 k-points): from 13 s (1 step) to 30 s (6 steps) on 16 vCPUs (AMD EPYC), summing to 2.8 min.", "r²SCAN single point with band energies, 3 runs (18 atoms, 24 k-points): from 8 s to 10 s (both of those: bands at 48 k-points) on 16 vCPUs (AMD EPYC), summing to 28 s.", "Together these used 52 vCPU-minutes."]}}